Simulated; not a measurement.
{"formula": "In2O3", "space_group": "Ia-3", "property": "point defect", "of": {"defect": "Sb on In's site", "site": ["In", "8a", 0, 0, 0]}, "method": {"name": "DD-RSH-CAM supercell at one k-point, with the atoms relaxed from where r²SCAN left them after a search in PBEsol, and corrected for its size, with r²SCAN's changes of energy in a larger supercell of 160 atoms", "program": "VASP 6.6.1, with our DFT code for the band gap and the permittivities, and pydefect 0.10.1 for the correction", "known_error": "This sort of defect wasn't checked systematically, but donors' levels deeper than 0.1 eV were 0.4 eV from measured ones on average, and anion vacancies' 0.2 eV; those tests had no larger supercell and no relaxation in the hybrid. This method failed a later check on impurities of many sorts, though it would have passed without the cases in Ge. It missed 6 of 24 measured levels, and we allowed at most a fifth. With each missed one put at a band edge, it was off by 19% of the gap on average, and a guess of mid-gap by 28%. That leaves out 82 more, which it hadn't settled or hadn't been run for. Of the 17 in hosts other than Ge it missed 3, and was off by 14%, against that guess's 25%."}, "notes": ["Only the nearest neighbours are listed, so longer bonds may be left out. An element's sites are numbered in the order in which the structure lists them.", "The remaining notes are on the crystal's structure and ground state.", "The gap of an oxide of Zn, Cd, In or tetravalent Sn in r²SCAN is often half the real one."], "caution": "Some of these results are doubtful; see the notes after them.", "structure": {"cell": {"a": 10.158}, "sites": [["In", "8a", 0, 0, 0], ["In", "24d", 0.2839, 0, 0.25], ["O", "48e", 0.0954, 0.1402, 0.6321]], "relaxed_in": "r²SCAN", "starting_structure": "a measured one from the Crystallography Open Database"}, "values": {"host_band_gap_eV": 3.7, "stable_charges": [2, 1, 0], "further_charges_may_be_stable": true, "transition_levels": [{"charges": "+2/+1", "above_valence_band_eV": 3.6, "below_conduction_band_eV": 0.1, "kind": "shallow donor"}, {"charges": "+1/0", "above_valence_band_eV": 3.67, "below_conduction_band_eV": 0.03, "kind": "shallow donor"}]}, "ground_state": {"method": "r²SCAN", "program": "our DFT code", "energy_above_hull_meV_per_atom": 0, "magnetic_order": "none"}, "notes_on_the_results": {"notes": ["Charges from +2 to 0 were calculated, in a supercell of 80 atoms whose images lie 10.2 Å apart. There, at one mean-value k-point, away from Γ, VASP relaxed 22 defect structures with PBEsol, and then, with r²SCAN, the best at each charge that the defect held. A relaxation stops, often at its first step in the second functional, once it is predicted to gain under 4 meV more in the first or 8 meV in the second, and that gain is counted. One that runs out of steps may have up to 50 meV left. The size correction (after Kumagai and Oba) uses a static permittivity of 10.5. Each of two sites of In had its own search through the charges. The numbers here are for the site In1, on which the defect costs least in r²SCAN, to within 0.05 eV, at a charge of +2.", "VASP then relaxed the perfect cell and two of the defect's structures in DD-RSH-CAM, on the same lattice. The perfect cell's atoms moved by up to 0.02 Å, which gained 0.05 eV, and the defect's structures were given the same moves beforehand. The valence-band top is the perfect cell's highest level, moved by r²SCAN's step from its k-point to the true top. The gap of 3.70 eV is DD-RSH-CAM's by our DFT code on r²SCAN's structure, plus the 0.01 eV by which relaxing widened it at the cell's k-point. DD-RSH-CAM's share of exact exchange falls from 100% at short range to 23% at long range, which is the inverse of the crystal's electronic permittivity, and is half way between at 0.3 Å.", "With r²SCAN, VASP also relaxed the states that are stable or nearly so in a larger supercell, of 160 atoms whose images lie 14.4 Å apart, and corrected them likewise. That changed their energies by −0.03 eV at +2. DD-RSH-CAM wasn't run in that cell, and its energies at those charges are given the same changes.", "As the Fermi level rises through the gap, the defect's charge goes from +2 to +1, then 0. (+2/+1) is shallow: no deeper state of its electron was found, and a hydrogen-like model with a calculated band mass of 0.21 free-electron masses binds it by roughly 0.1 eV. (+1/0) is shallow: no deeper state of its electron was found, and a hydrogen-like model with a calculated band mass of 0.21 free-electron masses binds it by roughly 0.026 eV. No negative state was found to be stable in the gap.", "Counting from the valence-band top, the study from r²SCAN's energies, in HSE06's gap of 2.6 eV, has (+2/+1) shallow, about 0.1 eV from the conduction-band bottom by a hydrogen-like model; (+1/0) shallow, about 0.026 eV from the conduction-band bottom by a hydrogen-like model.", "At a charge of +2, it has 6 O at 1.99 Å, where In had 6 O at 2.18 Å.", "In DD-RSH-CAM some of the charge is in a band at a charge of +1, so that state is left out.", "The defect's own relaxation in DD-RSH-CAM gained 0.07 eV at +2.", "No run was made at a negative charge, since the search stops where PBEsol shows no level of the defect's own for more electrons, so such a state isn't ruled out.", "The levels on the other site are only for information, and are from r²SCAN's energies in the first supercell, counted from HSE06's valence-band top. On In2 it costs 0.14 eV more in mid-gap, and has (+2/+1) shallow, about 0.1 eV from the conduction-band bottom by a hydrogen-like model; (+1/0) shallow, about 0.026 eV from the conduction-band bottom by a hydrogen-like model.", "These further numbers aren't settled. A state at a charge of +1 isn't counted, since some of the charge is in a band. If it is counted, then by DD-RSH-CAM's own states, at +2 and +1, (+2/+1) lies 0.01 eV inside the conduction band. The energy of so spread an electron depends on the cell. At its one k-point, the perfect crystal's lowest empty level lies 0.98 eV above the conduction-band bottom, and the electron gains up to 0.41 eV by exchange with itself.", "A shallow level's depth isn't the hybrid's own, since the model takes its mass and permittivity from the study in r²SCAN. In our tests on nine oxides of Zn, Cd or main-group metals, DD-RSH-CAM's gap was always wider than the measured one, by 0.7 eV on average. So this gap may be too wide, and levels may lie nearer one edge or both than is given.", "The functionals r²SCAN, HSE06 and DD-RSH-CAM agree that this defect can turn positive (a donor level), and that it is stable at a charge of +2, +1 and 0. A level counts here however deep it is, and needn't dope the crystal. Further charges may be stable in each. Of the levels that can be compared, (+2/+1) differs most: r²SCAN, HSE06 and DD-RSH-CAM make it shallow by the same hydrogen-like model, and differ by 1% of the gap. These results aren't independent: each hybrid starts from r²SCAN's structures and spins and tries no other charge, and r²SCAN takes HSE06's band edges.", "Across a series of dopants on In's site in this crystal, r²SCAN and HSE06 mostly agree on the trend of the levels that both give as values. Among 13 dopants, 40 pairs of those levels have the same charges and lie at least 5% of the gap apart in some functional, and both put 38 of these pairs in the same order. That leaves out any level that one of them doesn't settle, on which they may agree less. On whether a dopant can turn positive, negative, both or neither anywhere in the gap, they agree for 12 of the 14 whose stable charges both give. DD-RSH-CAM has too few of those levels to be compared."]}, "run_times": {"this_property": ["Our DFT code, r²SCAN DFPT permittivity and Born charges with their ground state (40 atoms, 3×3×3 k-mesh, further k-points of its own for the field's response): 66 s on 16 vCPUs (AMD EPYC).", "Our DFT code, RPA@r²SCAN dielectric matrix at one q-point with its ground state (40 atoms, 1 k-point, 2,186 empty bands, 100 eV screening cutoff): 75 s on 16 vCPUs (AMD EPYC).", "Our DFT code, DD-RSH-CAM single point (40 atoms, 3×3×3 k-mesh): 2.2 min on 16 vCPUs (AMD EPYC).", "Our DFT code, DD-RSH-CAM's screened stand-in single point with band energies (40 atoms, 3×3×3 k-mesh, bands at 4 k-points): 3.5 min on 32 vCPUs (AMD EPYC).", "Our DFT code, r²SCAN single point (40 atoms, 3×3×3 k-mesh): 7 s on 4 vCPUs (AMD EPYC).", "Our DFT code, HSE06 single point with band energies (40 atoms, 3×3×3 k-mesh, bands at 4 k-points): 1.7 min on 32 vCPUs (AMD EPYC).", "Our DFT code, r²SCAN single point with band energies (40 atoms, 32 k-points, bands at 4 k-points): 18 s on 4 vCPUs (AMD EPYC).", "Our DFT code, r²SCAN DFPT Γ-point phonons, permittivity and Born charges with their ground state (40 atoms, 3×3×3 k-mesh, further k-points of its own for the field's response): 2.6 min on 16 vCPUs (AMD EPYC).", "pydefect, finite-size charge corrections, 21 runs: 2 to 3 s each on 4 vCPUs (Intel Xeon), summing to 53 s.", "Its runs, timed or not, include those on the perfect crystal, and the semilocal search for the defect's structures."]}}